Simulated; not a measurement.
{"formula": "C14H18Br2N2Pd", "space_group": "P-1", "property": "relaxed structure and formation energy", "method": {"name": "r²SCAN+rVV10", "program": "dft", "known_error": "On molecular and organic crystals with hydrogen in our tests, none with a Hubbard U, it put 14 formation energies 0.1 eV per atom below their measured enthalpies, and made volumes 5% too small, on average. Its competing phases and elements may have used any of our builds. Put on one zero, their energies agreed within 0.13 meV per atom in nine of ten, but about one magnetic run in fifty ended in another state."}, "notes": ["A learned potential took the relaxation's first steps, and DFT finished it. No distortion of lower symmetry was looked for, except any that an order of spins or orbitals brings, so the crystal may be unstable against one.", "The hull is built from a list of measured and predicted phases of these elements, in the same method. Most of those were relaxed by a learned potential and then loosely by DFT, which in a few left the potential's cell as it was.", "In our tests the cohesive energies of 22 transition metals missed by 0.4 eV per atom on average, and a compound carries its elements' errors in proportion.", "The formation energy leaves out zero-point energy, which matters with so much hydrogen.", "The cohesive energy is relative to free atoms, and not to free molecules.", "An organic compound can lie far above the hull and still keep, since its bonds change only over high barriers.", "The groups are judged by their atoms' distances, and leave out bonds to metals.", "A label such as H1 counts that element's sites, in the structure's order.", "Our list of phases has no other structure of this formula, so none was compared.", "In a crystal of molecules, the gap in r²SCAN+rVV10 was typically 35 to 45% narrower than by G₀W₀ in our tests."], "structure": {"cell": {"a": 7.48, "b": 7.888, "c": 7.794, "alpha": 112.85, "beta": 114.56, "gamma": 94.99}, "sites": [["N", "2i", 0.1104, 0.267, 0.2547], ["H", "2i", 0.0446, 0.7054, 0.3774], ["H", "2i", 0.1275, 0.7098, 0.1075], ["H", "2i", 0.2047, 0.5167, 0.9723], ["H", "2i", 0.2372, 0.0331, 0.4449], ["H", "2i", 0.2845, 0.7501, 1.0015], ["H", "2i", 0.3479, 0.78, 0.7245], ["H", "2i", 0.3882, 0.071, 0.3314], ["H", "2i", 0.4882, 0.5145, 0.7632], ["H", "2i", 0.4908, 0.1942, 0.6127], ["Pd", "1a", 0, 0, 0], ["C", "2i", 0.0285, 0.408, 0.232], ["C", "2i", 0.114, 0.5949, 0.3993], ["C", "2i", 0.1577, 0.6443, 0.9744], ["C", "2i", 0.2709, 0.3031, 0.4426], ["C", "2i", 0.2808, 0.6353, 0.592], ["C", "2i", 0.3522, 0.1412, 0.4594], ["C", "2i", 0.358, 0.4873, 0.6142], ["Br", "2i", 0.2172, 0.1107, 0.8748]], "relaxed_in": "r²SCAN+rVV10", "before_relaxation": {"source": "a measured one from the Crystallography Open Database", "space_group": "P-1", "cell": {"a": 7.746, "b": 7.879, "c": 7.913, "alpha": 112.73, "beta": 115.37, "gamma": 94.73}, "sites": [["N", "2i", 0.1062, 0.267, 0.2522], ["H", "2i", 0.0494, 0.6917, 0.3775], ["H", "2i", 0.1329, 0.7009, 0.0923], ["H", "2i", 0.2005, 0.5295, 0.9714], ["H", "2i", 0.2477, 0.0507, 0.4485], ["H", "2i", 0.269, 0.7397, 0.9979], ["H", "2i", 0.3335, 0.766, 0.6961], ["H", "2i", 0.3779, 0.0829, 0.3458], ["H", "2i", 0.4655, 0.5197, 0.7383], ["H", "2i", 0.4703, 0.1958, 0.5968], ["Pd", "1a", 0, 0, 0], ["C", "2i", 0.0247, 0.4074, 0.2302], ["C", "2i", 0.1075, 0.5939, 0.3949], ["C", "2i", 0.1606, 0.6453, 0.9758], ["C", "2i", 0.2674, 0.3074, 0.4394], ["C", "2i", 0.2739, 0.6376, 0.5837], ["C", "2i", 0.3478, 0.1451, 0.4594], ["C", "2i", 0.353, 0.4929, 0.6076], ["Br", "2i", 0.2124, 0.1115, 0.8846]]}}, "values": {"formation_energy_eV_per_atom": -0.141, "energy_above_hull_meV_per_atom": 140, "cohesive_energy_eV_per_atom": 4.65, "band_gap_eV": 2.47, "gap_is_direct": false, "least_direct_gap_eV": 2.52, "density_g_per_cm3": 2.17, "volume_Å3_per_atom": 9.95, "magnetic_order": "none", "covalent_groups_of_non_metals_per_formula_unit": {"C7H9N": 2}, "dimensions_of_bonding": 0, "is_polar": false, "nearest_neighbours_Å": {"H–C": 1.08, "N–C": 1.35, "N–Pd": 2.04, "Pd–Br": 2.47}, "neighbours": {"N": "2 C at 1.35 Å (121° apart) and 1 Pd at 2.04 Å", "H1, H2, H3, H4, H5, H6, H7, H8 and H9": "1 C at 1.08 to 1.10 Å", "Pd": "2 N at 2.04 Å (180° apart) and 2 Br at 2.47 Å [PdN₂Br₂ square]", "C1 and C4": "1 N at 1.35 Å and 2 C at 1.39 to 1.49 Å", "C2, C5 and C7": "1 H at 1.08 Å and 2 C at 1.38 to 1.39 Å (C–C–C 119 to 120°)", "C3 and C6": "3 H at 1.09 to 1.10 Å and 1 C at 1.49 Å", "Br": "1 Pd at 2.47 Å"}, "lowest_mixture_of_other_formulas": [{"formula": "CH4", "space_group": "I-43m", "share_of_atoms": 0.338, "formation_energy_eV_per_atom": -0.258, "structure_is_from": "the Materials Project"}, {"formula": "NH4Br", "space_group": "P-43m", "share_of_atoms": 0.324, "formation_energy_eV_per_atom": -0.6, "structure_is_from": "the Materials Project"}, {"formula": "C", "share_of_atoms": 0.311}, {"formula": "Pd", "share_of_atoms": 0.027}], "energy_above_that_mixture_meV_per_atom": 140}, "measured": ["Measured at 100 K: a = 7.746 Å, b = 7.879 Å, c = 7.913 Å, α = 112.73°, β = 115.37° and γ = 94.73° (Saxena et al., Organometallics, 2014; COD 4083582). The relaxed volume is 4.2% smaller. In the measured cell, the relaxed fractional coordinates put every atom but H within 0.10 Å of its measured place, and every H within 0.23 Å. A measured place of H is often rough, above all where it was found with X-rays, which hardly see H and put it too near the atom that it is bonded to.", "Measured: volume 10.39 Å³/atom (100 K, diffraction)."], "notes_on_the_results": {"notes": ["The strongest bonds, judged by their lengths, form separate PdC₁₄N₂H₁₈Br₂ groups, and the shortest contact between those is H–H at 2.44 Å. Between atoms other than H it is C–C at 3.20 Å.", "The formation energy is relative to N₂ molecules, H₂ molecules, fcc Pd (ferromagnetic in r²SCAN+rVV10, unlike the real metal; the moments lower that metal by about 10 meV per Pd atom), graphite and solid Br₂.", "No moments survive from a start with parallel spins.", "The band gap is indirect, from the zone-boundary point k = (0.5, 0.5, −0.5) to the zone-boundary point k = (0, 0.5, 0). The least direct gap lies at the zone-boundary point k = (0.5, 0.5, −0.5). Here k is in the reciprocal axes of the conventional cell."]}, "run_times": {"relaxation_and_ground_state": ["The learned potential PET-MAD, first guess at the structure, which DFT may not use (37 atoms): 21 s on 4 vCPUs (AMD EPYC).", "r²SCAN+rVV10 single point (37 atoms, 3×3×3 k-mesh, spin-polarised): 10 s on 16 vCPUs (AMD EPYC).", "r²SCAN+rVV10 relaxation, 3 runs (37 atoms): from 9 s (3×3×3 k-mesh, 2 steps) to 22 s (3×3×3 k-mesh, 12 steps) on 16 vCPUs (AMD EPYC), summing to 46 s.", "r²SCAN+rVV10 single point with band energies, 3 runs (37 atoms, 3×3×3 k-mesh): from 6 s (bands at 15 k-points) to 19 s (bands at 29 k-points) on 16 vCPUs (AMD EPYC), summing to 35 s.", "Together these used 26 vCPU-minutes."]}}